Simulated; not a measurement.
{"formula": "SrFeBP2O8(OH)2", "space_group": "C2/c", "property": "band gap and magnetic moments under pressure", "method": {"name": "r²SCAN+U (U = 2.5 eV on Fe), from cells of slightly less and more volume with the shape and atoms relaxed, at 0 K", "program": "dft", "known_error": "In our tests of r²SCAN on nine mostly stiff crystals without moments, the gap's dE/d ln V was on average 1.0 eV from the measured one and its dE/dP 7 meV per GPa, though a soft crystal's error per GPa can be many times that, and those tests say nothing of a magnet's slopes."}, "notes": ["The remaining notes are on the crystal's structure and ground state.", "In our tests on oxides, the gap in r²SCAN with a U missed measured ones by 0.5 eV on average, and was about as often too wide as too narrow.", "r²SCAN+U can choose the wrong magnetic order, or give one to a crystal that really has none."], "caution": "Some of these results are doubtful; see the notes after them.", "structure": {"cell": {"a": 10.43, "b": 8.331, "c": 9.336, "beta": 117.18}, "sites": [["Sr", "4e", 0, 0.1505, 0.25], ["Fe", "4c", 0.25, 0.25, 0], ["H", "8f", 0.0208, 0.305, 0.5911], ["B", "4e", 0, 0.5363, 0.25], ["P", "8f", 0.2187, 0.0641, 0.6787], ["O", "8f", 0.0552, 0.3648, 0.8953], ["O", "8f", 0.1136, 0.4246, 0.2582], ["O", "8f", 0.1431, 0.1911, 0.5538], ["O", "8f", 0.1744, 0.1093, 0.1164], ["O", "8f", 0.1848, 0.083, 0.8221]], "relaxed_in": "r²SCAN+U (U = 2.5 eV on Fe)", "starting_structure": "a calculated one from the Materials Project"}, "values": {"gap_slope_with_pressure_meV_per_GPa": null, "gap_slope_with_log_volume_eV": null, "least_direct_gap_slope_with_log_volume_eV": null, "log_moment_slope_with_log_volume": 0.01, "hydrostatic_bulk_modulus_GPa": 82.9}, "ground_state": {"method": "r²SCAN+U", "program": "dft", "energy_above_hull_meV_per_atom": 0, "band_gap_eV": 2.82, "magnetic_order": "antiferromagnetic"}, "notes_on_the_results": {"notes": ["With 2% less and more volume (steps of 0.02 in ln V), and the shape and atoms relaxed, in the same magnetic order, the pressure changes by +1.68 and −1.64 GPa, which is a bulk modulus of 82.9 GPa. Each 1% of volume changes a by 0.23%, b by 0.49% and c by 0.15%, and the angles too.", "The r²SCAN+U gap changes by +43 meV when squeezed and by −55 meV when stretched. Those make no single slope. The squeezed side alone gives a dE/d ln V of −2.13 eV and the stretched side −2.73, and neither counts as a result.", "The least direct gap changes by +46 meV when squeezed and by −58 meV when stretched. Those make no single slope. The squeezed side alone gives a dE/d ln V of −2.29 eV and the stretched side −2.88, and neither counts as a result.", "The integral of the spin density's size, which is 0.29 μB per atom, changes by −0.01% when squeezed and by +0.01% when stretched, so d ln m/d ln V is 0.01.", "The remaining notes are on the crystal's structure and ground state.", "The crystal's relaxation began in space group P-1 with 34 atoms in the primitive cell, and ended within 0.03 Å of the higher symmetry of space group C2/c."]}, "run_times": {"this_property": ["r²SCAN+U relaxation in a fixed cell, 11 runs (34 atoms, 120 k-points, spin-polarised): from 75 s (4 steps) to 2.5 min (6 steps) on 16 vCPUs (AMD EPYC), summing to 19 min.", "r²SCAN+U single point with band energies, 3 runs (34 atoms, 120 k-points, spin-polarised): from 53 s (bands at 86 k-points) to 68 s (bands at 80 k-points) on 16 vCPUs (AMD EPYC), summing to 2.9 min.", "Together these used 5.8 vCPU-hours."]}}